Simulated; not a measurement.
{"formula": "As2Te3O11", "space_group": "P-1", "property": "surface energy and band edges", "of": {"face": "(0 1 0)", "termination": "O (out of AsTeO), with O at 0.90 Å, O at 1.14 Å, AsTe (out of AsTeO) at 1.43 Å and O at 1.99 Å beneath it as cut"}, "method": {"name": "r²SCAN+rVV10 on a slab, with HSE06 for the band edges that are marked so", "program": "dft", "known_error": "In our tests on ten faces, ionisation energies were on average 0.4 eV off in HSE06 and 0.8 in r²SCAN, and up to 1.1 and 1.7 too low (MgO), and seven faces' affinities 0.3 and 0.4 eV off on average, and up to 0.9 and 1.2; the surface energy is untested."}, "notes": ["Layers, chains or molecules can stay where the learned potential left them, with forces under the limit, so the outer atoms' moves are unsure.", "The cut isn't flat, but goes round some atoms.", "The cut breaks 3.0 Te–O (2.01 Å) bonds per nm², for the two new faces together.", "The slab is bare and stoichiometric. A learned potential (PET-OMat) chose its cut and starting positions, from which r²SCAN+rVV10 relaxed it, with its middle held. A reconstruction may have been missed.", "The values leave out spin–orbit coupling.", "The remaining notes are on the crystal's structure and ground state.", "The gap in r²SCAN+rVV10 is typically 20 to 30% too narrow, by our tests."], "caution": "Some of these results are doubtful; see the notes after them.", "values": {"surface_energy_J_per_m2": 0.48, "ionisation_energy_eV": 7.54, "electron_affinity_eV": 3.76, "ionisation_energy_hse06_eV": 8.09, "electron_affinity_hse06_eV": 3.45, "gap_at_face_eV": 3.77, "tensile_surface_stress_averaged_over_directions_N_per_m": 0.6, "outer_atoms_move_out_from_slab_middle_A": {"O": -0.74}}, "structure": {"cell": {"a": 6.539, "b": 7.63, "c": 10.301, "alpha": 68.09, "beta": 82.15, "gamma": 77}, "sites": [["As", "2i", 0.1869, 0.096, 0.1122], ["As", "2i", 0.3082, 0.3871, 0.3912], ["Te", "2i", 0.1843, 0.7559, 0.5182], ["Te", "2i", 0.2721, 0.6022, 0.8474], ["Te", "2i", 0.2888, 0.0445, 0.7941], ["O", "2i", 0.0308, 0.9323, 0.1516], ["O", "2i", 0.0543, 0.3113, 0.1167], ["O", "2i", 0.153, 0.2222, 0.4419], ["O", "2i", 0.1684, 0.5978, 0.4031], ["O", "2i", 0.2059, 0.5322, 0.6834], ["O", "2i", 0.2416, 0.8473, 0.6893], ["O", "2i", 0.2996, 0.1491, 0.9454], ["O", "2i", 0.3298, 0.7923, 0.9303], ["O", "2i", 0.3756, 0.9963, 0.2284], ["O", "2i", 0.4086, 0.4332, 0.2249], ["O", "2i", 0.4952, 0.2972, 0.5115]], "relaxed_in": "r²SCAN+rVV10", "starting_structure": "a calculated one from the Materials Project", "slab": {"atoms": 96, "thickness_A": 20.9, "surface_cell": {"a": 6.54, "b": 10.3, "gamma": 97.9}}}, "ground_state": {"method": "r²SCAN+rVV10", "program": "dft", "energy_above_hull_meV_per_atom": 0, "magnetic_order": "none"}, "notes_on_the_results": {"notes": ["Relaxing moves O atoms by up to 1.0 Å, so the values are of a face that has rearranged, and may no longer end as it was cut.", "Another cut of this face gives 0.54 J/m²."]}, "run_times": {"this_property": ["The learned potential PET-OMat, first guess at the structure, which DFT may not use (32 atoms): 17 s on 4 vCPUs (AMD EPYC).", "The learned potential PET-OMat, screening and relaxations of candidate slabs, 2 runs (at most 128 atoms): 3.7 min (1 face) and 13 min (13 faces) on 16 vCPUs.", "r²SCAN+rVV10 relaxation in a fixed cell, 6 runs (6 k-points, cell with vacuum): from 42 s (64 atoms, 10 steps) to 1.9 min (160 atoms, 5 steps) on 16 vCPUs (AMD EPYC), summing to 7.1 min.", "r²SCAN+rVV10 single point, 11 runs: from 11 s (32 atoms, 40 k-points) to 1.8 min (160 atoms, 8 k-points, cell with vacuum) on 16 vCPUs (AMD EPYC), summing to 6.0 min.", "r²SCAN+rVV10 single point with band energies, 5 runs: from 6 s (32 atoms, 18 k-points, bands at 1 k-point) to 3.5 min (160 atoms, 8 k-points, bands at 17 k-points, cell with vacuum) on 16 vCPUs, summing to 6.8 min.", "HSE06 single point with band energies (32 atoms, 18 k-points, bands at 3 k-points): 96 s on 16 vCPUs (AMD EPYC).", "HSE06 single point, 3 runs (cell with vacuum): from 70 s (64 atoms, 4 k-points) to 96 s (96 atoms, 2 k-points) on 16 vCPUs (AMD EPYC), summing to 4.2 min.", "Together these used 11 vCPU-hours.", "These runs were for 3 cuts of its faces together."]}}